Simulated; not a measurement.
{"series": "Permittivity and gap: perovskite ATiO₃ with 1 Zn for Ti and 2 Ta for Ti in 8 formula units, in the lowest arrangement found, stress-free", "what_changes": "A", "about": "These values are gathered from the members' own records, and the series may have further members that aren't given here. A pair of members is compared in the methods that have both. The methods disagree on it if two put it in opposite orders, each by more than any stated margin, and it's otherwise too close to tell if one is within that margin. Signs are counted likewise. A percentage is null where the mean size is within the margin. Agreement between methods doesn't show that they're right.", "quantities": [{"quantity": "1000 over the mean static permittivity", "methods_and_checks": [{"for": ["Ba"], "about": "DFT in VASP at 0 K, in small ordered cells, from structures that the learned potential PET-MAD proposed. Each functional has its own relaxations. A ferroelectric cell's permittivity is that of one frozen domain. So a dopant or strain that makes it more polar can lower it here, and yet raise it at room temperature, by bringing the Curie point nearer. No such permittivity has a check against measurements. Of the checks against measurements that bear on such cells, r²SCAN+rVV10 passed 2 and missed 3, as the members' records say. It missed the check of changes with doping and alloying. A doped cell is one arrangement in one shape of cell, either of which can decide the sign of a change."}, {"for": ["Ca"], "about": "DFT in VASP at 0 K, in small ordered cells, from structures that the learned potential PET-MAD proposed. Each functional has its own relaxations. A ferroelectric cell's permittivity is that of one frozen domain. So a dopant or strain that makes it more polar can lower it here, and yet raise it at room temperature, by bringing the Curie point nearer. No such permittivity has a check against measurements. Of the checks against measurements that bear on such cells, r²SCAN+rVV10 passed 2 and missed 3, as the members' records say. It missed the check of changes with doping and alloying. A doped cell is one arrangement in one shape of cell, either of which can decide the sign of a change. Undoped CaTiO₃'s permittivity in r²SCAN+rVV10 is about 290 to 590 along its axes, against a measured 170 at room temperature (quoted by Železný and others)."}, {"for": ["Sr"], "about": "DFT in VASP at 0 K, in small ordered cells, from structures that the learned potential PET-MAD proposed. Each functional has its own relaxations. A ferroelectric cell's permittivity is that of one frozen domain. So a dopant or strain that makes it more polar can lower it here, and yet raise it at room temperature, by bringing the Curie point nearer. No such permittivity has a check against measurements. Of the checks against measurements that bear on such cells, r²SCAN+rVV10 passed 2 and missed 3, as the members' records say. It missed the check of changes with doping and alloying. A doped cell is one arrangement in one shape of cell, either of which can decide the sign of a change. Undoped SrTiO₃ is slightly ferroelectric here in r²SCAN+rVV10 and PBEsol, but not in the LDA, so a change that undoes this can raise its permittivity. The real crystal isn't polar even when cold, because of its ions' quantum motion, which is left out here."}], "members": [{"member": "Ba", "note": "As the cell repeats, its added Zn and Ta atoms form endless sheets of sites under 4 Å apart. By formal charges, its ions' shifts give a polarisation in µC/cm² of 15.3 in r²SCAN+rVV10, 15.2 in PBEsol and 11.5 in the LDA. Its own record lists a doubt.", "r²SCAN+rVV10": 16.0, "PBEsol": 14.6, "LDA": 13.6}, {"member": "Ca", "note": "As the cell repeats, its added Zn and Ta atoms form endless sheets of sites under 4 Å apart. By formal charges, its ions' shifts give a polarisation in µC/cm² of 4.6 in r²SCAN+rVV10, 5 in PBEsol and 3.7 in the LDA. Its own record lists a doubt.", "PBEsol": 7.9}, {"member": "Sr", "note": "As the cell repeats, its added Ta and Zn atoms form endless rows of sites under 4 Å apart. By formal charges, its ions' shifts give a polarisation in µC/cm² of 8.4 in r²SCAN+rVV10, 10 in PBEsol and 6.7 in the LDA. Its own record lists a doubt.", "r²SCAN+rVV10": 7.0, "LDA": 8.3}]}, {"quantity": "the permittivity between fields of ±1 MV/cm along the most polarisable axis", "methods_and_checks": ["DFT in VASP at 0 K, in small ordered cells, from structures that the learned potential PET-MAD proposed. Each functional has its own relaxations. Of the checks against measurements that bear on such cells, r²SCAN+rVV10 passed none and missed 1, as the members' records say. A doped cell is one arrangement in one shape of cell, either of which can decide the sign of a change."], "members": [{"member": "Ba", "note": "As the cell repeats, its added Zn and Ta atoms form endless sheets of sites under 4 Å apart. Its own record lists a doubt.", "r²SCAN+rVV10": 67.9, "PBEsol": 72.2, "LDA": 63.9}, {"member": "Ca", "note": "As the cell repeats, its added Zn and Ta atoms form endless sheets of sites under 4 Å apart. Its own record lists a doubt.", "PBEsol": 137.0}, {"member": "Sr", "note": "As the cell repeats, its added Ta and Zn atoms form endless rows of sites under 4 Å apart. Its own record lists a doubt.", "LDA": 113.0}]}, {"quantity": "the gap, in eV", "methods_and_checks": ["DFT in VASP at 0 K, in small ordered cells, from structures that the learned potential PET-MAD proposed. Each functional has its own relaxations, but for the hybrids and any G₀W₀, which are on the r²SCAN+rVV10 structures. Of the checks against measurements that bear on such cells, HSE06 passed 1 and missed none, as the members' records say. A doped cell is one arrangement in one shape of cell, either of which can decide the sign of a change."], "members": [{"member": "Ba", "note": "As the cell repeats, its added Zn and Ta atoms form endless sheets of sites under 4 Å apart. Its own record lists a doubt.", "r²SCAN+rVV10": 2.25, "PBEsol": 1.84, "LDA": 1.57, "HSE06": 3.48, "dielectric-dependent hybrid": 3.57}, {"member": "Ca", "note": "As the cell repeats, its added Zn and Ta atoms form endless sheets of sites under 4 Å apart. Its own record lists a doubt.", "r²SCAN+rVV10": 2.03, "PBEsol": 1.72, "LDA": 1.57, "HSE06": 3.33, "dielectric-dependent hybrid": 3.4}, {"member": "Sr", "note": "As the cell repeats, its added Ta and Zn atoms form endless rows of sites under 4 Å apart. Its own record lists a doubt.", "r²SCAN+rVV10": 1.73, "PBEsol": 1.41, "LDA": 1.22, "HSE06": 3.0, "dielectric-dependent hybrid": 3.08}], "agreement": {"margin": 0.02, "all methods": {"on_each_member's_sign": {"agree": 3, "disagree": 0}, "on_each_pair's_order": {"agree": 2, "disagree": 0, "too_close_to_tell": 1}}, "PBEsol against r²SCAN+rVV10": {"on_each_member's_sign": {"agree": 3, "disagree": 0}, "on_each_pair's_order": {"agree": 3, "disagree": 0}, "mean_difference": -0.347, "mean_absolute_difference_as_percent_of_the_mean_size": 17.3, "mean_absolute_difference_in_changes_between_members_as_percent_of_their_mean_size": 19.2}, "LDA against r²SCAN+rVV10": {"on_each_member's_sign": {"agree": 3, "disagree": 0}, "on_each_pair's_order": {"agree": 2, "disagree": 0, "too_close_to_tell": 1}, "mean_difference": -0.55, "mean_absolute_difference_as_percent_of_the_mean_size": 27.5, "mean_absolute_difference_in_changes_between_members_as_percent_of_their_mean_size": 42.3}, "HSE06 against r²SCAN+rVV10": {"on_each_member's_sign": {"agree": 3, "disagree": 0}, "on_each_pair's_order": {"agree": 3, "disagree": 0}, "mean_difference": 1.27, "mean_absolute_difference_as_percent_of_the_mean_size": 63.2, "mean_absolute_difference_in_changes_between_members_as_percent_of_their_mean_size": 13.5}, "dielectric-dependent hybrid against r²SCAN+rVV10": {"on_each_member's_sign": {"agree": 3, "disagree": 0}, "on_each_pair's_order": {"agree": 3, "disagree": 0}, "mean_difference": 1.35, "mean_absolute_difference_as_percent_of_the_mean_size": 67.2, "mean_absolute_difference_in_changes_between_members_as_percent_of_their_mean_size": 9.6}}}]}